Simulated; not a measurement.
{"formula": "Rb2MnGeS4", "space_group": "Fddd", "property": "band gap", "method": {"name": "HSE06, without phonons or spin–orbit coupling", "program": "dft", "known_error": "In our tests on eight chalcogenides of divalent manganese, HSE06 missed the measured gap by 0.3 eV on average, and was about 1 eV too narrow in the one oxide."}, "notes": ["Whether the gap is direct is judged in the zone of the magnetic cell, which is twice as large as the crystal's primitive cell and folds its bands.", "Excitations within a partly filled d shell can absorb light far below this gap.", "The remaining notes are on the crystal's structure and ground state.", "r²SCAN+rVV10 can choose the wrong magnetic order, or give one to a crystal that really has none."], "values": {"band_gap_eV": 3.12, "gap_type": "indirect", "least_direct_gap_eV": 3.17}, "structure": {"origin_choice": 2, "cell": {"a": 5.852, "b": 13.163, "c": 23.61}, "sites": [["Rb", "16g", 0.125, 0.125, 0.3034], ["Mn", "8a", 0.125, 0.125, 0.125], ["Ge", "8b", 0.125, 0.125, 0.625], ["S", "32h", 0.1022, 0.2772, 0.8227]], "relaxed_in": "r²SCAN+rVV10", "starting_structure": "a calculated one from the Alexandria database"}, "ground_state": {"method": "r²SCAN+rVV10", "program": "dft", "energy_above_hull_meV_per_atom": 48, "band_gap_eV": 2.14, "magnetic_order": "antiferromagnetic"}, "run_times": {"this_property": ["HSE06 single point with band energies (32 atoms, 6 k-points, bands at 9 k-points, spin-polarised): 2.4 min on 32 vCPUs (Intel Xeon)."]}}